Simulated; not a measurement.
{"formula": "NaCuTiS3", "space_group": "Pnma", "property": "point defect", "of": {"defect": "S vacancy", "site": ["S", "4c", 0.0948, 0.25, 0.5653]}, "method": {"name": "r²SCAN supercell at one k-point, searched from several starting structures in PBEsol, corrected for its size, and set against HSE06's band edges", "program": "VASP 6.6.1, with our DFT code for the band edges and the permittivity, and pydefect 0.10.1 for the correction", "known_error": "Seven anion vacancies' levels were 0.6 eV from measured ones on average; formation energies were 0.5 eV off for Schottky and Frenkel pairs, nearly all in halides, and a like calculation of neutral oxygen vacancies was 0.8 eV off."}, "notes": ["The remaining notes are on the crystal's structure and ground state.", "r²SCAN puts Cu's and Ag's filled d levels too high, so such a compound's gap is typically 0.6 to 1.1 eV too narrow, and can close."], "caution": "Some of these results are doubtful; see the notes after them.", "structure": {"cell": {"a": 12.886, "b": 3.572, "c": 9.587}, "sites": [["Na", "4c", 0.234, 0.25, 0.0421], ["Cu", "4c", 0.4885, 0.25, 0.5947], ["Ti", "4c", 0.0116, 0.25, 0.3258], ["S", "4c", 0.0948, 0.25, 0.5653], ["S", "4c", 0.3665, 0.25, 0.761], ["S", "4c", 0.401, 0.25, 0.3728]], "relaxed_in": "r²SCAN", "starting_structure": "a calculated one from the Materials Project"}, "values": {"stable_charges": null, "transition_levels": null, "formation_energy_with_fermi_level_at_valence_band_top_eV": null, "formation_energy_with_fermi_level_in_mid_gap_eV": null}, "ground_state": {"method": "r²SCAN", "program": "our DFT code", "energy_above_hull_meV_per_atom": 0, "magnetic_order": "none"}, "notes_on_the_results": {"notes": ["Charges from +2 to 0 were calculated, in a supercell of 72 atoms whose images lie 9.6 Å apart. There, at one mean-value k-point, away from Γ, VASP relaxed seven defect structures with PBEsol, and then, with r²SCAN, the best at each charge that the defect held. A relaxation stops, often at its first step in the second functional, once it is predicted to gain under 4 meV more in the first or 8 meV in the second, and that gain is counted. One that runs out of steps may have up to 50 meV left. The size correction (after Kumagai and Oba) uses a static permittivity of 10 to 74 by axis, from our DFT code's perturbation theory with r²SCAN. That functional gives this crystal a direct gap of only 0.29 eV, so the permittivity is a rough one, from a coarse k-mesh that avoids the points of high symmetry. Of three sites it is on the one that is lowest at a charge of +2, by 0.32 and 0.34 eV in PBEsol. Its other charges were started only there, and on another site its levels may differ.", "The band edges are HSE06's, by our DFT code, 1.0 eV apart. Aligned by the mean electrostatic potential, HSE06's valence-band top lies 0.42 eV below r²SCAN's, and its conduction-band bottom 0.24 eV above r²SCAN's, whose gap is 0.29 eV with the supercell's settings. Unless it is said below, a deep level stays put while those edges move, so its depth changes by that edge's shift.", "The defect's levels aren't settled, since at every charge that was calculated some of the charge was in a band, and not on the defect.", "These further numbers aren't settled. A state at a charge of +2 isn't counted, since some of the charge is in a band. r²SCAN has only that state, and so no level. The formation energy in mid-gap is then 1.77 eV, under the conditions of growth that favour the defect most."]}, "run_times": {"this_property": ["Our DFT code, r²SCAN single point (24 atoms, 20 k-points): 12 s on 4 vCPUs (AMD EPYC).", "Our DFT code, HSE06 single point with band energies, 2 runs (24 atoms, 48 k-points): 2.6 min (bands at 1 k-point) and 3.3 min (bands at 5 k-points) on 32 vCPUs (AMD EPYC).", "Our DFT code, HSE06 single point (24 atoms, 48 k-points): 2.5 min on 32 vCPUs (AMD EPYC).", "Our DFT code, r²SCAN single point with band energies (24 atoms, 48 k-points, bands at 4 k-points): 13 s on 4 vCPUs (AMD EPYC).", "Our DFT code, r²SCAN DFPT permittivity and Born charges with their ground state (24 atoms, 24 k-points): 6.5 min on 16 vCPUs (AMD EPYC).", "Our DFT code, r²SCAN DFPT Γ-point phonons with their ground state (24 atoms, 24 k-points): 51 min on 16 vCPUs (AMD EPYC).", "pydefect, finite-size charge corrections, 6 runs: 2 to 3 s each on 4 vCPUs, summing to 14 s.", "Its runs, timed or not, include those on the perfect crystal, and any on an element, but not those behind its hull of competing phases."]}}